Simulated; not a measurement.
{"title": "Further dissociation, on bare Ge(100), with buckled dimers (p(2×2)): first Si₂Cl₆ dissociates at its bond to SiCl₃; and in this step the fragment gives Cl to the face", "sort": "further dissociation", "process": "Steps of this sort occur in chemical vapour and atomic layer deposition. These molecules and this surface are one of many combinations that were calculated for comparison, and need not be a working process.", "equation": "SiCl₃* → SiCl₂* + Cl*", "notation": "A star marks what is bound to the surface. SiCl₃ is trichlorosilyl.", "surface": "bare Ge(100), with buckled dimers (p(2×2)), carrying the product of Si₂Cl₆ → SiCl₃* + SiCl₃*. Its Si atom is bonded to one Ge of the face's own", "molecules": ["Si₂Cl₆, hexachlorodisilane (HCDS)"], "series": [{"series": "on several surfaces: first Si₂Cl₆ dissociates at its bond to SiCl₃; and in this step the fragment gives Cl to the face", "what_changes": "the surface", "here": "bare Ge(100), with buckled dimers (p(2×2))"}], "method": {"slab": "The slab was cut from the bulk crystal, with 7 atomic layers and an H-capped back. The lowest 2 layers and their H are held. The cell has r²SCAN+rVV10's own lattice constants. The p(2×2) buckling stands in for the real face's closely related c(4×2). For this record DFT relaxed all but the 32 held atoms of the slab's 80 (Ge₅₆Si₂H₁₆Cl₆), in a periodic cell of 11.31 by 11.31 Å at 90° (1.28 nm²) that is 25 Å high.", "dft": "Plane-wave PAW DFT in our DFT code, with a cutoff of 510 eV (around which the plane waves fade out), a 2×2 mesh of k-points shifted from Γ by 0.5 and 0.5 of a step, Gaussian smearing of 0.01 eV and a dipole correction. Structures were converged on r²SCAN+rVV10's own forces, to 0.03 eV/Å unless a doubt says otherwise, by our optimiser, in which a learned potential only chooses the next point. Each energy is then a single point with a search for lower electronic states, magnetic ones included. The values in HSE06-D3(BJ), rev-vdW-DF2 and RPBE are such single points on r²SCAN+rVV10's structures, and not those methods' own minima or saddles. RPBE has no dispersion term, so can put a state that dispersion binds, as it does a large adsorbed molecule, far too high.", "search": "Paths were searched with the potential PET-MAD (PET-MAD-S 1.6, learned from r²SCAN without spin), with D3(BJ) added. From 11 choices of reacting atoms it relaxed 258 poses with the bonds half made, tried to climb from 36 of them to saddles, and drove the bonds from 20 other starts, and found 12 paths, repeats included. A second learned potential made 147 further searches for saddles. 7 of the lowest paths were then tried in DFT. The record gives one that runs downhill from the gas if there is one, and otherwise the lowest, preferring those without side reactions. Each saddle has a negative curvature in DFT, and was followed down on both sides. A lower path, or another reaction altogether, may exist.", "zero_point_terms": "They are harmonic, from the vibrations of 13 atoms at and around the reacting bonds, with all the others held. Each is for r²SCAN+rVV10's own states, and needn't suit a method whose value is between others.", "warnings": "The optimiser's points go through the program's interface for dynamics, which can warn of a trajectory's energy whenever the search jumps to an unrelated structure. A real change of electronic state at a given structure shows against its single point, and is then listed as a doubt."}, "known_errors": ["This sort of step hasn't been checked against measurements. Where 17 of our saddles' energies from the gas were set against experiments, mostly for small molecules on silicon and metals, r²SCAN+rVV10 was off by 0.38 eV on average (70% of their mean size), and too low in 16. On the same structures the error was 0.30 eV (55%) in rev-vdW-DF2, 0.28 eV (51%) in RPBE.", "In 97 random steps of this kind, searched with one potential, a second search with twice the tries found a path more than 0.1 eV lower, or one with no barrier, in 16, where barriers averaged 0.9 eV. Three slower ones hadn't ended, and neither search can find a mechanism that wasn't among its routes.", "On our structures, mostly of non-metals, VASP's single points repeated 133 of r²SCAN+rVV10's barriers to 0.008 eV on average (1% of their mean size), and 159 reaction energies to 0.012 eV (1%). A finer k-mesh moved such values by under 0.01 eV on average (under 1%), and by 0.17 eV at most.", "Energies are electronic ones, extrapolated to no smearing, with no zero-point, thermal or entropy terms and no spin–orbit coupling. They hold for this slab and coverage, and the slab's size wasn't varied for this case."], "doubts": ["Some of these results are doubtful; see the notes after them."], "reacting_bonds": {"site_and_mechanism": "towards a Ge atom bonded to three Ge, with the Si brought to a Ge atom bonded to three Ge", "bonds_to_form": ["Cl79–Ge56", "Si73–Ge50"], "bonds_to_break": ["Si73–Cl79"]}, "outcome": "One saddle was found on the path.", "values": [{"quantity": "barrier", "definition": "The energy of the saddle less that of the surface before the step. The path itself starts 0.10 eV above the latter, and no barrier between those two was calculated.", "eV": {"r²SCAN+rVV10": 1.13, "HSE06-D3(BJ)": 1.18, "rev-vdW-DF2": 1.02, "RPBE": 1.07}, "agreement": "The slab's 3 methods with dispersion span 0.16 eV, or 14% of r²SCAN+rVV10's value.", "zero_point_term_to_add_eV": {"r²SCAN+rVV10": -0.03}}, {"quantity": "reverse barrier", "definition": "The energy of the saddle less that of the path's end.", "eV": {"r²SCAN+rVV10": 0.97, "HSE06-D3(BJ)": 0.93, "rev-vdW-DF2": 0.82, "RPBE": 0.8}, "agreement": "The slab's 3 methods with dispersion span 0.15 eV, or 15% of r²SCAN+rVV10's value.", "zero_point_term_to_add_eV": {"r²SCAN+rVV10": -0.02}}, {"quantity": "reaction energy", "definition": "The energy of the path's end less that of the surface before the step. It's negative where the step releases energy. The product is the minimum in which this path ends, and may not be the lowest.", "eV": {"r²SCAN+rVV10": 0.16, "HSE06-D3(BJ)": 0.25, "rev-vdW-DF2": 0.21, "RPBE": 0.26}, "agreement": "The slab's 3 methods with dispersion agree on the sign, and span 0.09 eV, or 56% of r²SCAN+rVV10's value. RPBE, without dispersion, has the same sign as r²SCAN+rVV10.", "zero_point_term_to_add_eV": {"r²SCAN+rVV10": -0.01}}, {"quantity": "reaction energy to the lowest product found", "definition": "The same equation's energy, to the lowest product of a separate search over sites and conformers, which a learned potential proposed and DFT relaxed. No path to that product was calculated. This case's series take this value. Its route or site, before it relaxed: towards a Ge atom bonded to three Ge, with the Si brought to a Ge atom bonded to three Ge. In it Ge50 is bonded to Ge42, Si73, Ge53 and Ge47; Ge53 is bonded to Cl80, Ge45, Ge46 and Ge50; Si73 is bonded to Cl79, Cl78, Ge50 and Ge49; Cl80 is bonded to Ge53.", "eV": {"r²SCAN+rVV10": -0.1, "HSE06-D3(BJ)": -0.06, "rev-vdW-DF2": -0.02, "RPBE": 0.07}, "agreement": "The slab's 3 methods with dispersion agree on the sign, and span 0.08 eV. RPBE, without dispersion, has the opposite sign to r²SCAN+rVV10."}], "rate_constants": {"about": "log₁₀ of rates in s⁻¹ over one saddle at one site, by harmonic transition-state theory. Each takes its method's energies, and r²SCAN+rVV10's quantum vibrations of the atoms that the zero-point terms cover, with those under 50 cm⁻¹ raised to that. The spread is that of the methods with dispersion. It isn't the whole error, since tunnelling, other paths, anharmonic motion and the other atoms' entropy are left out. None is given where a barrier is too low for the theory, or from a molecule that the method binds by under 3kT. They haven't been checked against measurements, and aren't rates of growth or etching.", "tables": [{"of": "From the surface before the step over the saddle.", "rates": [{"celsius": 100, "log10_per_second": {"r²SCAN+rVV10": -1.8, "HSE06-D3(BJ)": -2.4, "rev-vdW-DF2": -0.3, "RPBE": -0.9}, "spread_in_decades": 2.1}, {"celsius": 200, "log10_per_second": {"r²SCAN+rVV10": 1.5, "HSE06-D3(BJ)": 1.0, "rev-vdW-DF2": 2.6, "RPBE": 2.1}, "spread_in_decades": 1.6}, {"celsius": 300, "log10_per_second": {"r²SCAN+rVV10": 3.5, "HSE06-D3(BJ)": 3.1, "rev-vdW-DF2": 4.5, "RPBE": 4.1}, "spread_in_decades": 1.4}, {"celsius": 400, "log10_per_second": {"r²SCAN+rVV10": 5.0, "HSE06-D3(BJ)": 4.7, "rev-vdW-DF2": 5.8, "RPBE": 5.5}, "spread_in_decades": 1.1}]}, {"of": "Backwards from the path's end over the saddle.", "rates": [{"celsius": 100, "log10_per_second": {"r²SCAN+rVV10": 0.2, "HSE06-D3(BJ)": 0.7, "rev-vdW-DF2": 2.2, "RPBE": 2.4}, "spread_in_decades": 2.0}, {"celsius": 200, "log10_per_second": {"r²SCAN+rVV10": 2.9, "HSE06-D3(BJ)": 3.3, "rev-vdW-DF2": 4.5, "RPBE": 4.7}, "spread_in_decades": 1.6}, {"celsius": 300, "log10_per_second": {"r²SCAN+rVV10": 4.7, "HSE06-D3(BJ)": 5.1, "rev-vdW-DF2": 6.1, "RPBE": 6.2}, "spread_in_decades": 1.4}, {"celsius": 400, "log10_per_second": {"r²SCAN+rVV10": 6.0, "HSE06-D3(BJ)": 6.3, "rev-vdW-DF2": 7.1, "RPBE": 7.2}, "spread_in_decades": 1.1}]}]}, "notes": ["The first search's path had its top at +1.13 eV from the surface before the step in r²SCAN+rVV10, and a saddle at which none of the step's bonds was clearly changing. So the search was repeated from another seed. That gave a path whose saddles and end reach +1.35 eV, and whose last energy, with any further reactions, is -0.10 eV. It was less sound or not clearly better, so this record gives the first. The first's last energy is +0.16 eV."], "states": {"about": "All of these are r²SCAN+rVV10's, unless a key names another method. An atom's number is its place in the cell, and a bonded neighbour is any atom within about 1.3 times the sum of the covalent radii, which at a saddle can be a mere contact. Energies count from the surface before the step, with any arriving gas far away. An imaginary wavenumber is from DFT's curvature along a direction that the optimiser's model gave, so its size is a lower limit. Bader's charges are left out where their basins were doubtful, and on a slab with covalent bonds between like atoms, where their signs can mislead. Löwdin's are on another scale, and are too positive by the electrons that their orbitals miss, as their mean shows. A slab's gap and edges are those of the whole thin slab at its k-points, surface states and underside included, so they aren't the material's own. Those points omit Γ, so they can overstate even the slab's gap, and serve only to compare states. The dipole is the whole cell's, and is positive where its positive end is on top.", "in_order": [{"state": "the surface before the step", "is": "a minimum", "energy_eV": 0.0, "lengths_Å": {"Cl79–Ge56": 3.88, "Si73–Ge50": 4.13, "Si73–Cl79": 2.04}, "bonded_neighbours_Å": {"Ge50": "Ge53 2.53, Ge47 2.53, Ge42 2.53", "Ge56": "Ge51 2.53, Ge48 2.53, Ge41 2.53", "Si73": "Cl79 2.04, Cl80 2.05, Cl78 2.06, Ge49 2.38", "Cl79": "Si73 2.04"}, "loewdin_charges_e": {"Ge50": -0.08, "Ge56": -0.07, "Si73": 0.93, "Cl79": -0.2, "mean of all atoms": 0.03}, "gap_eV": {"r²SCAN+rVV10": 0.61, "HSE06-D3(BJ)": 0.96}, "band_edges_from_the_vacuum_eV": {"r²SCAN+rVV10": {"highest_filled": -5.36, "lowest_empty": -4.76}, "HSE06-D3(BJ)": {"highest_filled": -5.54, "lowest_empty": -4.57}}, "dipole_e_Å": -0.38}, {"state": "the path's start", "is": "a minimum", "energy_eV": 0.1, "lengths_Å": {"Cl79–Ge56": 3.91, "Si73–Ge50": 4.49, "Si73–Cl79": 2.05}}, {"state": "the saddle", "is": "a saddle", "energy_eV": 1.13, "lengths_Å": {"Cl79–Ge56": 2.22, "Si73–Ge50": 3.91, "Si73–Cl79": 4.2}, "angles_deg": {"Si73–Cl79–Ge56": 94, "Cl79–Si73–Ge50": 155}, "imaginary_wavenumber_per_cm": 28, "bonded_neighbours_Å": {"Ge50": "Ge42 2.51, Ge47 2.53, Ge53 2.53", "Ge56": "Cl79 2.22, Ge41 2.47, Ge48 2.49, Ge51 2.58", "Si73": "Cl80 2.01, Cl78 2.02, Ge49 2.35", "Cl79": "Ge56 2.22"}, "loewdin_charges_e": {"Ge50": -0.11, "Ge56": 0.3, "Si73": 0.83, "Cl79": -0.3, "mean of all atoms": 0.03}, "gap_eV": {"r²SCAN+rVV10": 0.62, "HSE06-D3(BJ)": 0.93}, "dipole_e_Å": -0.21}, {"state": "the path's end", "is": "a minimum", "energy_eV": 0.16, "lengths_Å": {"Cl79–Ge56": 2.2, "Si73–Ge50": 2.47, "Si73–Cl79": 6.08}, "bonded_neighbours_Å": {"Ge50": "Ge42 2.45, Ge53 2.50, Ge47 2.52, Si73 2.47", "Ge56": "Cl79 2.20, Ge41 2.48, Ge48 2.49, Ge51 2.57", "Si73": "Cl80 2.05, Cl78 2.06, Ge49 2.46, Ge50 2.47", "Cl79": "Ge56 2.20"}, "loewdin_charges_e": {"Ge50": -0.04, "Ge56": 0.31, "Si73": 0.72, "Cl79": -0.28, "mean of all atoms": 0.03}, "gap_eV": {"r²SCAN+rVV10": 0.68, "HSE06-D3(BJ)": 1.01}, "dipole_e_Å": -0.52}]}, "structures": {"about": "Positions in Å of the reacting groups and the atoms that hold them, with the vacuum along +z. The slab is periodic in its plane, so two bonded atoms may be printed a cell apart. The minima and saddles are r²SCAN+rVV10's.", "the path's start": "Ge41 4.34 4.19 14.00; Ge42 7.25 7.07 14.06; Ge47 9.83 9.72 14.04; Ge48 1.45 1.38 14.03; Ge49 6.25 5.14 15.23; Ge50 8.89 8.07 15.70; Ge51 5.30 0.34 15.68; Ge53 10.63 6.41 14.90; Ge56 3.62 2.04 14.92; Si73 5.62 5.55 17.47; Cl78 4.52 7.27 17.60; Cl79 4.46 4.02 18.19; Cl80 7.25 5.80 18.68", "the saddle": "Ge41 4.26 4.09 13.97; Ge42 7.25 7.10 13.95; Ge47 9.82 9.74 14.10; Ge48 1.51 1.38 14.04; Ge49 6.27 5.12 15.05; Ge50 8.84 8.01 15.66; Ge51 5.28 0.34 15.74; Ge53 10.63 6.39 14.90; Ge56 3.50 2.15 15.30; Si73 5.88 5.97 17.20; Cl78 5.18 7.86 17.38; Cl79 2.84 3.07 17.20; Cl80 5.67 5.03 18.97", "the path's end": "Ge41 4.35 4.22 14.16; Ge42 7.17 6.96 13.70; Ge47 9.85 9.84 14.15; Ge48 1.54 1.41 14.04; Ge49 6.37 5.27 15.28; Ge50 8.84 7.82 15.27; Ge51 5.29 0.40 15.76; Ge53 10.74 6.25 14.88; Ge56 3.51 2.21 15.34; Si73 7.20 6.95 16.88; Cl78 5.76 8.42 17.04; Cl79 2.69 2.88 17.27; Cl80 7.77 6.47 18.79"}, "notes_on_the_results": {"doubts": ["At the saddle none of the step's own bonds is clearly forming or breaking: each is either well beyond a bond's length or little changed by the unstable mode, in which Si73 moves most. So it's either a very loose saddle or that of another motion on the way, such as a group's turning. Values that rest on it are this path's, and a better path may lie lower."]}, "run_times": ["search for the lowest product with the learned potential PET-MAD and D3(BJ), 2 runs (80 atoms): 205 to 315 s each on 16 vCPUs (Intel Xeon).", "first guesses at the step's saddles with the learned potential PET-MAD and D3(BJ), 3 runs (80 atoms): 261 to 318 s each on 16 vCPUs (AMD EPYC).", "relaxations with a learned potential, and not DFT, 2 runs (80 atoms): 23 to 53 s each on one shared H100.", "checks of the proposed structures with the learned potential PET-MAD and D3(BJ), 4 runs (80 atoms): 24 to 75 s each on 8 vCPUs (AMD EPYC, Intel Xeon).", "r²SCAN+rVV10 relaxation in our DFT code, with the learned potential PET-MAD choosing the steps, 10 runs (72 to 80 atoms): 42 to 421 s each on 16 vCPUs (AMD EPYC, Intel Xeon).", "r²SCAN+rVV10 single point in our DFT code, with a search for lower electronic states, 16 runs (72 to 80 atoms): 122 to 546 s each on 16 vCPUs (AMD EPYC, AMD EPYC 9755, Intel Xeon, Intel Xeon 6975P-C, Intel Xeon Platinum 8259CL).", "r²SCAN+rVV10 relaxation of a molecule in our DFT code, with the learned potential PET-MAD choosing the steps (8 atoms): 21 s on 8 vCPUs (AMD EPYC).", "r²SCAN+rVV10 single point of a molecule in our DFT code, with a search for lower electronic states (8 atoms): 29 s on 8 vCPUs (AMD EPYC).", "search for the step's paths with the learned potential PET-MAD and D3(BJ), 2 runs (80 atoms): 2,911 to 4,479 s each on 16 vCPUs (AMD EPYC).", "searches for saddles and their ends with a learned potential, and not DFT, 6 runs (80 atoms): 4 to 157 s each on one shared H100.", "turning groups about their bonds, with no energies, 2 runs: 2 to 3 s each on 4 vCPUs (AMD EPYC, Intel Xeon).", "r²SCAN+rVV10 search for saddles and their ends in our DFT code, with the learned potential PET-MAD choosing the steps, 2 runs (80 atoms): 3,729 to 3,903 s each on 16 vCPUs (Intel Xeon).", "rev-vdW-DF2 single point in our DFT code, with a search for lower electronic states, 2 runs (80 atoms): 131 to 152 s each on 16 vCPUs (AMD EPYC).", "RPBE single point in our DFT code, with a search for lower electronic states, 2 runs (80 atoms): 92 to 164 s each on 16 vCPUs (AMD EPYC, Intel Xeon).", "HSE06-D3(BJ) single point in our DFT code, with a search for lower electronic states, 2 runs (80 atoms): 24 to 32 s each on one H100.", "rev-vdW-DF2 single points on 2 structures in our DFT code, with a search for lower electronic states, 2 runs (80 atoms): 243 to 420 s each on 16 vCPUs (AMD EPYC, Intel Xeon Platinum 8488C).", "RPBE single points on 2 structures in our DFT code, with a search for lower electronic states, 2 runs (80 atoms): 188 to 693 s each on 16 vCPUs (Intel Xeon).", "HSE06-D3(BJ) single points on 2 structures in our DFT code, with a search for lower electronic states, 2 runs (80 atoms): 44 to 46 s each on one H100.", "r²SCAN+rVV10 force constants by finite differences in our DFT code, 6 runs (80 atoms): 1,179 to 4,263 s each on 16 vCPUs (AMD EPYC, Intel Xeon, Intel Xeon Platinum 8259CL)."]}